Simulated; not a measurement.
{"formula": "Li4CaB10O16(OH)4", "space_group": "Pnc2", "property": "point defect", "of": {"defect": "Li vacancy", "site": ["Li", "4c", 0.3246, 0.5464, 0.1907]}, "method": {"name": "r²SCAN supercell at one k-point, searched from several starting structures in PBEsol, corrected for its size, and set against HSE06's band edges", "program": "VASP 6.6.1, with our DFT code for the band edges and the permittivity, and pydefect 0.10.1 for the correction"}, "notes": ["Charges from +1 to −1 were calculated, in a supercell of 156 atoms whose images lie 12.1 Å apart. There, at one mean-value k-point, away from Γ, VASP relaxed nine defect structures with PBEsol, and then, with r²SCAN, the best at each charge that the defect held. A relaxation stops, often at its first step in the second functional, once it is predicted to gain under 4 meV more in the first or 8 meV in the second, and that gain is counted. One that runs out of steps may have up to 50 meV left. The size correction (after Kumagai and Oba) uses a static permittivity of 6.5 to 8.6 by axis. Of two sites it is on the one that is lowest at a charge of −1, by 0.38 eV in PBEsol. Its other charges were started only there, and on another site its levels may differ.", "Only the nearest neighbours are listed, so longer bonds may be left out.", "The remaining notes are on the crystal's structure and ground state.", "The gap in r²SCAN is typically 20 to 30% too narrow, by our tests."], "caution": "Some of these results are doubtful; see the notes after them.", "structure": {"cell": {"a": 8.284, "b": 8.793, "c": 9.335}, "sites": [["Li", "4c", 0.1767, 0.057, 0], ["Li", "4c", 0.3246, 0.5464, 0.1907], ["Ca", "2a", 0, 0, 0.372], ["H", "4c", 0.3194, 0.1211, 0.3649], ["H", "4c", 0.3147, 0.6475, 0.7686], ["B", "2a", 0, 0, 0.7206], ["B", "2b", 0.5, 0, 0.9676], ["B", "4c", 0.0714, 0.7484, 0.608], ["B", "4c", 0.1821, 0.225, 0.752], ["B", "4c", 0.3165, 0.7231, 0.4516], ["B", "4c", 0.4304, 0.2399, 0.0945], ["O", "4c", 0.0665, 0.1811, 0.1611], ["O", "4c", 0.0976, 0.5976, 0.1191], ["O", "4c", 0.1016, 0.0932, 0.8077], ["O", "4c", 0.1779, 0.6606, 0.5354], ["O", "4c", 0.2193, 0.1753, 0.3747], ["O", "4c", 0.2441, 0.6685, 0.8481], ["O", "4c", 0.3257, 0.1752, 0.6744], ["O", "4c", 0.3944, 0.0925, 0.0641], ["O", "4c", 0.399, 0.5996, 0.3815], ["O", "4c", 0.4277, 0.6935, 0.051]], "relaxed_in": "r²SCAN", "starting_structure": "a calculated one from the Materials Project"}, "values": {"stable_charges": null, "transition_levels": null, "formation_energy_with_fermi_level_at_valence_band_top_eV": null, "formation_energy_with_fermi_level_in_mid_gap_eV": null}, "ground_state": {"method": "r²SCAN", "program": "our DFT code", "energy_above_hull_meV_per_atom": 2, "magnetic_order": "none"}, "notes_on_the_results": {"notes": ["The band edges are HSE06's, by our DFT code, 6.9 eV apart. Aligned by the mean electrostatic potential, HSE06's valence-band top lies 0.86 eV below r²SCAN's, and its conduction-band bottom 0.39 eV above r²SCAN's, whose gap is 5.60 eV with the supercell's settings. Unless it is said below, a deep level stays put while those edges move, so its depth changes by that edge's shift.", "The defect's levels aren't settled, since at a charge of +1 the whole cell rearranged. Started from the same rearrangement, the perfect supercell gains nothing that matters in PBEsol, so the rearrangement is the defect's own, and reaches too far for this cell.", "The study goes on without counting those runs of the defect, so none of the numbers below is settled. That leaves no calculated state at a charge of +1, though one there may be stable. It may lie far lower, so any formation energy below may be far too high, and any charge beyond those that were calculated is a guess. As the Fermi level rises through the gap, the defect's charge goes from 0 to −1. (0/−1) lies 1.78 eV above the valence-band top and 5.07 eV below the conduction-band bottom: its hole traps itself on a single O (one with 2 B and 1 Li neighbours). That comes from the closed shell's own orbital, counted from the band edge, which avoids the self-interaction that spreads such a carrier. This level moves with that edge, so HSE06's shift is no part of its depth.", "At a charge of −1, one Li atom nearby moves 1.5 Å, to lie between two empty sites, and then has 6 O at 2.04 to 2.36 Å. At a charge of 0 the defect has the trapped hole. 82% of its orbital is on one O. The O's 2 bonds to B, of 1.45 Å, lengthen by 0.12 Å, and its bond to Li, of 1.93 Å, lengthens by 0.18 Å.", "Formation energy, not settled: 0.15 eV with the Fermi level in mid-gap (1.80 eV at the valence-band top and −3.27 eV at the conduction-band bottom), under the conditions of growth that favour the defect most, with a chemical potential, counted from the element at 0 K, of −3.24 eV for Li, in equilibrium with O₂ gas at 1000 K and 1 bar, solid CaB₃O₅(OH) from the Materials Project, solid Ca₂B₈O₁₃(OH)₂ from the Materials Project, solid CaB₃O₄(OH)₃ from the Materials Project and solid Li₃B₅O₈(OH)₂ from the Materials Project. Under the conditions that favour it least, it costs 0.37 eV more. Where the energy is below zero, the defect would form until it had moved the Fermi level. These energies put the crystal 2 meV per atom above its competing phases of other formulas, which is within the functional's error, so it is taken as level with them, which narrows the chemical potentials' range or fixes them.", "At a charge of 0 the defect can capture an electron from the conduction-band bottom, which frees 5.07 eV. Its luminescence isn't settled, since its levels aren't, so these numbers are only for information. The atoms then move, by 2.0 amu^½ Å in mass-weighted distance, and give 1.55 eV to phonons, so the emission peaks at 3.52 eV. Of that relaxation, 0.42 eV is the correction for the cell's size, mostly for the ions' polarisation beyond it. The motion and its forces are only those within the cell. By the forces that set off that motion, the phonons' mean energy is 116 meV, and so the Huang–Rhys factor is 13. That makes the band 1.00 eV wide at half its height in the cold, and 1.01 eV at 300 K. The two states' parabolas cross 2.0 eV up, which is the classical barrier to capture without light. Any error in HSE06's gap passes into these energies.", "At a charge of +1 at least one starting structure didn't settle, or rearranged the whole cell, and is left out.", "These further numbers aren't settled. A state at a charge of +1 isn't counted, since the whole cell rearranged. If it is counted, then by r²SCAN's own states, at +1 and −1, without the trapped one, (+1/−1) lies 0.13 eV above the valence-band top."], "on_the_method": {"known_error": "This sort of defect wasn't checked systematically, but donors' levels deeper than 0.1 eV were 0.4 eV from measured ones on average, and anion vacancies' 0.6 eV; formation energies were 0.5 eV off for Schottky and Frenkel pairs, nearly all in halides, and a like calculation of neutral oxygen vacancies was 0.8 eV off."}}, "run_times": {"this_property": ["Our DFT code, r²SCAN single point (78 atoms, 3×3×3 k-mesh): 28 s on 16 vCPUs (Intel Xeon).", "Our DFT code, HSE06 single point (78 atoms, 8 k-points): 5.0 min on 16 vCPUs (Intel Xeon).", "Our DFT code, r²SCAN single point with band energies (78 atoms, 36 k-points, bands at 4 k-points): 17 s on 16 vCPUs (AMD EPYC).", "Our DFT code, r²SCAN DFPT Γ-point phonons, permittivity and Born charges with their ground state (78 atoms, 3×3×3 k-mesh, further k-points of its own for the field's response): 13 min on 16 vCPUs (Intel Xeon).", "pydefect, finite-size charge corrections, 15 runs: 2 to 4 s each on 4 vCPUs (AMD EPYC), summing to 33 s.", "Its runs, timed or not, include those on the perfect crystal, and any on an element, but not those behind its hull of competing phases."]}}